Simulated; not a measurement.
{"formula": "Sr3Zr2O7", "space_group": "I4/mmm", "property": "relaxed structure and formation energy", "method": {"name": "r²SCAN", "program": "dft", "known_error": "On oxides and halides in our tests, it missed measured formation enthalpies by 0.07 eV per atom and volumes by 1% on average. Its competing phases and elements may have used any of our builds. Put on one zero, their energies agreed within 0.13 meV per atom in nine of ten, but about one magnetic run in fifty ended in another state."}, "notes": ["A learned potential took the relaxation's first steps, and DFT finished it. No distortion of lower symmetry was looked for, except any that an order of spins or orbitals brings, so the crystal may be unstable against one.", "The hull is built from a list of measured and predicted phases of these elements, in the same method. Most of those were relaxed by a learned potential and then loosely by DFT, which in a few left the potential's cell as it was.", "In our tests the cohesive energies of 22 transition metals missed by 0.4 eV per atom on average, and a compound carries its elements' errors in proportion.", "A label such as Sr1 counts that element's sites, in the structure's order.", "The formation energy is relative to fcc Sr (ferromagnetic in r²SCAN, unlike the real metal; the moments lower that metal by about 8 meV per Sr atom), ω-Zr (lower in r²SCAN than its usual form) and O₂ molecules.", "The relaxed crystal is itself among the listed phases, one from the Materials Project.", "The gap in r²SCAN is typically 20 to 30% too narrow, by our tests."], "values": {"formation_energy_eV_per_atom": -3.453, "energy_above_hull_meV_per_atom": 37, "cohesive_energy_eV_per_atom": 6.51, "band_gap_eV": 3.79, "gap_is_direct": false, "least_direct_gap_eV": 3.98, "density_g_per_cm3": 5.16, "volume_Å3_per_atom": 14.95, "magnetic_order": "none", "dimensions_of_bonding": 3, "is_polar": false, "nearest_neighbours_Å": {"Zr–O": 2.07, "Sr–O": 2.4}, "neighbours": {"Sr1": "12 O (8 at 2.92 and 4 at 2.93 Å) [SrO₁₂ cuboctahedron]", "Sr2": "9 O (1 at 2.40, 4 at 2.77 and 4 at 2.94 Å)", "Zr": "6 O (4 at 2.07, 1 at 2.08 and 1 at 2.10 Å) [ZrO₆ octahedron]", "O1": "2 Zr at 2.10 Å (180° apart) and 4 Sr at 2.93 Å", "O2": "1 Zr at 2.08 Å and 5 Sr (1 at 2.40 and 4 at 2.94 Å)", "O3": "2 Zr at 2.07 Å (178° apart) and 4 Sr (2 at 2.77 and 2 at 2.92 Å)"}, "shortest_distances_of_other_pairs_Å": {"Sr–Zr": 3.44, "Sr–Sr": 3.91}, "lowest_mixture_of_other_formulas": [{"formula": "SrZrO3", "space_group": "Pnma", "share_of_atoms": 0.833, "formation_energy_eV_per_atom": -3.592, "structure_is_from": "the Materials Project"}, {"formula": "SrO", "space_group": "Fm-3m", "share_of_atoms": 0.167, "formation_energy_eV_per_atom": -2.976, "structure_is_from": "the Materials Project"}], "energy_above_that_mixture_meV_per_atom": 37}, "structure": {"cell": {"a": 4.138, "c": 20.958}, "sites": [["Sr", "2a", 0, 0, 0], ["Sr", "4e", 0, 0, 0.1863], ["Zr", "4e", 0, 0, 0.3999], ["O", "2b", 0, 0, 0.5], ["O", "4e", 0, 0, 0.3007], ["O", "8g", 0, 0.5, 0.0982]], "relaxed_in": "r²SCAN", "before_relaxation": {"source": "a calculated one from the Materials Project", "space_group": "I4/mmm", "cell": {"a": 4.191, "c": 21.146}, "sites": [["Sr", "2a", 0, 0, 0], ["Sr", "4e", 0, 0, 0.1864], ["Zr", "4e", 0, 0, 0.3996], ["O", "2b", 0, 0, 0.5], ["O", "4e", 0, 0, 0.3002], ["O", "8g", 0, 0.5, 0.0984]]}}, "notes_on_the_results": {"notes": ["Through its 12 O, Sr1 shares faces with 6 Sr and 8 Zr, and corners with 12 Sr. Through its 9 O, Sr2 shares faces with 5 Sr and 4 Zr, edges with 4 Sr, and corners with 8 Sr and 1 Zr. Through its 6 O, Zr shares faces with 8 Sr, and corners with 1 Sr and 5 Zr (Zr–O–Zr 178 to 180°).", "Another structure of this formula, one built by analogy in space group Ccce, lies 21 meV per atom below the crystal. That structure has a formation energy of −3.474 eV per atom and 14.8 Å³ per atom, and is listed with 24 atoms in its primitive cell. On its own mesh of k-points, that structure's gap is 4.4 eV in r²SCAN.", "No moments survive from a start with parallel spins.", "The band gap is indirect, from the zone-boundary point k = (0.5, 0.5, 0) to Γ. The least direct gap lies at Γ. Here k is in the reciprocal axes of the conventional cell."]}, "run_times": {"relaxation_and_ground_state": ["The learned potential PET-MAD, first guess at the structure, which DFT may not use (12 atoms): 14 s on 4 vCPUs (AMD EPYC).", "r²SCAN single point, 2 runs (12 atoms): 9 s (64 k-points, spin-polarised) and 9 s (243 k-points) on 4 vCPUs (AMD EPYC).", "r²SCAN relaxation (12 atoms, 64 k-points, 5 steps): 9 s on 4 vCPUs (AMD EPYC).", "r²SCAN single point with band energies, 2 runs (12 atoms, 64 k-points): 7 s (bands at 11 k-points) and 11 s (bands at 52 k-points) on 4 vCPUs (AMD EPYC).", "Together these used 3.9 vCPU-minutes."]}}